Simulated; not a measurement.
{"formula": "La2Pt3GaGe4", "space_group": "P-4m2", "property": "relaxed structure and formation energy", "method": {"name": "r²SCAN", "program": "our DFT code", "known_error": "On alloys and other crystals with few anions or none in our tests, it missed measured formation enthalpies by 0.05 eV per atom and volumes by 1.5% on average. Its competing phases and elements may have used any of our builds. Put on one zero, their energies agreed within 0.13 meV per atom in nine of ten, but about one magnetic run in fifty ended in another state."}, "notes": ["A learned potential took the relaxation's first steps, and DFT finished it. No distortion of lower symmetry was looked for, except any that an order of spins or orbitals brings, so the crystal may be unstable against one.", "The values with spin–orbit coupling rest on a further run, with no atom moved. All the others leave it out. In our tests on six compounds, our DFT code and VASP differed by 0.01 eV per atom on average in the coupling's effect on the formation energy.", "The hull is built from a list of measured and predicted phases of these elements, in the same method. Most of those were relaxed by a learned potential and then loosely by DFT, which in a few left the potential's cell as it was.", "In our tests the cohesive energies of 22 transition metals missed by 0.4 eV per atom on average, and a compound carries its elements' errors in proportion.", "The states at the Fermi level are averaged over about 0.1 eV.", "A label such as Pt1 counts that element's sites, in the structure's order.", "The formation energy is relative to double hcp La, fcc Pt, α-Ga and diamond Ge.", "Our list of phases has no other structure of this formula, so none was compared."], "structure": {"cell": {"a": 4.383, "c": 10.218}, "sites": [["La", "2g", 0, 0.5, 0.2534], ["Pt", "1a", 0, 0, 0], ["Pt", "2g", 0, 0.5, 0.6202], ["Ga", "1b", 0.5, 0.5, 0], ["Ge", "1c", 0.5, 0.5, 0.5], ["Ge", "1d", 0, 0, 0.5], ["Ge", "2g", 0, 0.5, 0.8629]], "relaxed_in": "r²SCAN", "before_relaxation": {"source": "a calculated one from the Alexandria database", "space_group": "P-4m2", "cell": {"a": 4.409, "c": 10.299}, "sites": [["La", "2g", 0, 0.5, 0.252], ["Pt", "1a", 0, 0, 0], ["Pt", "2g", 0, 0.5, 0.6218], ["Ga", "1b", 0.5, 0.5, 0], ["Ge", "1c", 0.5, 0.5, 0.5], ["Ge", "1d", 0, 0, 0.5], ["Ge", "2g", 0, 0.5, 0.8627]]}}, "values": {"formation_energy_eV_per_atom": -0.95, "energy_above_hull_meV_per_atom": 13, "cohesive_energy_eV_per_atom": 5.28, "band_gap_eV": 0.0, "states_at_fermi_level_per_eV_per_atom": 0.37, "unenhanced_sommerfeld_coefficient_mJ_per_K2_per_mol_of_atoms": 0.86, "density_g_per_cm3": 10.35, "volume_Å3_per_atom": 19.63, "magnetic_order": "none", "formation_energy_with_spin_orbit_eV_per_atom": -0.939, "band_gap_with_spin_orbit_eV": 0.0, "states_at_fermi_level_with_spin_orbit_per_eV_per_atom": 0.35, "dimensions_of_bonding": 3, "is_polar": false, "nearest_neighbours_Å": {"Pt–Ge": 2.48, "Ga–Ge": 2.6, "La–Ge": 3.32}, "neighbours": {"La": "8 Ge (4 at 3.32 and 4 at 3.34 Å), 6 Pt (4 at 3.36 and 2 at 3.39 Å) and 2 Ga at 3.39 Å [1 more Ge at 3.99 Å]", "Pt1": "4 Ge at 2.60 Å, 4 Ga at 3.10 Å and 4 La at 3.39 Å", "Pt2": "5 Ge (1 at 2.48 and 4 at 2.51 Å) and 4 La at 3.36 Å", "Ga": "4 Ge at 2.60 Å, 4 Pt at 3.10 Å and 4 La at 3.39 Å", "Ge1 and Ge2": "4 Pt at 2.51 Å, 4 Ge at 3.10 Å and 4 La at 3.34 Å", "Ge3": "3 Pt (1 at 2.48 and 2 at 2.60 Å), 2 Ga at 2.60 Å and 4 La at 3.32 Å"}, "shortest_distances_of_other_pairs_Å": {"Pt–Pt": 3.95}, "lowest_mixture_of_other_formulas": [{"formula": "LaPtGe2", "space_group": "Cmcm", "share_of_atoms": 0.6, "formation_energy_eV_per_atom": -1.011, "structure_is_by_analogy": true}, {"formula": "LaPt2Ge2", "space_group": "P2_1/c", "share_of_atoms": 0.25, "formation_energy_eV_per_atom": -1.045, "structure_is_from": "the Materials Project"}, {"formula": "PtGa2", "space_group": "Fm-3m", "share_of_atoms": 0.15, "formation_energy_eV_per_atom": -0.63, "structure_is_from": "the Materials Project"}], "energy_above_that_mixture_meV_per_atom": 13}, "notes_on_the_results": {"notes": ["No lower state came from starting with parallel or opposed spins."]}, "run_times": {"relaxation_and_ground_state": ["The learned potential PET-MAD, first guess at the structure, which DFT may not use (10 atoms): 11 s on 4 vCPUs (Intel Xeon).", "Our DFT code, r²SCAN single point, 8 runs (10 atoms): from 11 s (196 k-points, light settings) to 29 s (192 k-points, spin-polarised, light settings) on 4 vCPUs (AMD EPYC), summing to 2.8 min.", "Our DFT code, r²SCAN single point, 4 runs (20 atoms, spin-polarised, light settings): from 18 s (98 k-points) to 27 s (96 k-points) on 16 vCPUs (AMD EPYC), summing to 87 s.", "Our DFT code, r²SCAN relaxation (10 atoms, 196 k-points, 4 steps): 35 s on 4 vCPUs (AMD EPYC).", "Our DFT code, r²SCAN relaxation (10 atoms, 432 k-points, 4 steps): 15 s on 16 vCPUs (AMD EPYC).", "Our DFT code, r²SCAN single point with band energies (10 atoms, 256 k-points, bands at 115 k-points): 15 s on 16 vCPUs (AMD EPYC).", "Our DFT code, r²SCAN single point with density of states (10 atoms, 147 k-points, 1,176-point k-mesh for the density of states): 13 s on 16 vCPUs (AMD EPYC).", "Our DFT code, r²SCAN+SOC single point with density of states (10 atoms, 147 k-points, 1,176-point k-mesh for the density of states): 38 s on 16 vCPUs (AMD EPYC).", "Together these used 59 vCPU-minutes."]}}